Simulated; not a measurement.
{"formula": "Pd2Be", "space_group": "I4/mmm", "property": "plasma frequency and Fermi velocity", "method": {"name": "r²SCAN", "program": "The DFT code and BoltzTraP2 26.3.1", "known_error": "In our tests on 28 metals, its plasma frequencies missed the measured ones by 13% in the median and were mostly too high, most of all in the magnets Fe and FeSn, at 1.7 and 2.6 times the measured."}, "notes": ["BoltzTraP2 interpolated the bands from 525 irreducible k-points. The sums over the Fermi surface are at 300 K, without spin–orbit coupling. The plasma frequency is Drude's, unscreened. All electrons are taken to have one mean free path λ, which isn't calculated. Correlations that make electrons heavier are left out."], "caution": "The crystal's structure or ground state is in some doubt; see the notes after the results.", "structure": {"cell": {"a": 2.754, "c": 9.789}, "sites": [["Pd", "4e", 0, 0, 0.3563], ["Be", "2a", 0, 0, 0]], "relaxed_in": "r²SCAN", "starting_structure": "a calculated one from the Materials Project"}, "values": {"plasma_frequency_eV": 7.16, "rms_fermi_velocity_1e5_m_per_s": 9.08, "resistivity_times_mean_free_path_1e-16_ohm_m2": 9.07, "lowest_plasma_frequency_eV": 6.62, "highest_plasma_frequency_eV": 7.41, "resistivity_times_mean_free_path_along_best_axis_1e-16_ohm_m2": 8.67, "resistivity_times_mean_free_path_along_worst_axis_1e-16_ohm_m2": 10.0}, "ground_state": {"method": "r²SCAN", "program": "dft", "energy_above_hull_meV_per_atom": 0, "magnetic_order": "none"}, "notes_on_the_results": {"notes": ["The plasma frequency is 7.41 eV in the ab plane and 6.62 along c, with a root mean square of 7.16.", "The resistivity times λ is 8.67 × 10⁻¹⁶ Ω m² in the ab plane and 10.0 along c, with a harmonic mean of 9.07.", "The remaining notes are on the crystal's structure and ground state.", "Learned potentials relaxed some other structures of this formula and put them higher, and DFT didn't calculate them, so one may still be lower."]}, "run_times": {"this_property": ["r²SCAN single point with band energies, 3 runs (3 atoms, 1,125 k-points): from 6 s (bands at 180 k-points) to 7 s (bands at 525 k-points) on 4 vCPUs (AMD EPYC), summing to 19 s.", "BoltzTraP2, band interpolation and Boltzmann transport, 2 runs (3 atoms, 4 bands): 10 s (180 irreducible k-points) and 11 s (525 irreducible k-points) on 4 vCPUs (AMD EPYC).", "Together these used 2.7 vCPU-minutes."]}}